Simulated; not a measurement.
{"formula": "Zn2PaNpO8", "space_group": "C2/m", "property": "orbital make-up of the electronic states", "method": {"name": "r²SCAN, with Löwdin's projections of the states", "program": "our DFT code", "known_error": "In our tests on 61 crystals, our DFT code and VASP agreed within 0.05 eV on a centre and 1 point on a share nine times in ten, but another choice of orbitals often changes a share by 10 to 60% of itself, and typically moves a centre by 0.1 eV, or by 0.3 for an early metal's d and 0.7 for a metal's p."}, "notes": ["Our DFT code projects the states on free atoms' orbitals, made orthogonal by Löwdin's method, and our own script averages over energy, so counts and shares are approximate.", "A shell's centre is the mean energy of the middle 80% of its filled states, over all its element's atoms, and its marks are the means around their 10% and 90% points. Its count includes its share of the bonds, so a formally empty shell has one too.", "What a shell has below the lowest energy that is counted, as in the 2s bands of N, O and F, is left out, so its count can be short.", "In our tests against measurement (in arXiv:1505.05245 and arXiv:2007.11150), r²SCAN put the d states of Zn and Cd 1.6 to 3.2 eV too high.", "Energies are from the valence-band top, and states are counted down to −12 eV, or −17 for Zn 3d. A shell may have gaps between its marks, so its centre is a mean and needn't be a level. Weight in a distant band can pull a mark far out, and the centre too.", "In reality the 5f states of Pa and Np are much changed by spin–orbit coupling and by correlation, which are left out, so their figures are only a rough guide.", "The shares of the highest filled and the lowest empty state are means over any states that are degenerate with them. Those within 0.3 eV can differ, since a flatter band nearby can outweigh that state.", "The rest of the states lies in shells that aren't named, such as most elements' outer s, or in no orbital, as between the atoms. Most metals' empty p shells aren't projected on, so their neighbours' counts and shares take in part of that weight.", "The d shells of Pa and Np are wide enough to take in part of the neighbours' states, so their weight in the filled states can be too high.", "The remaining notes are on the crystal's structure and ground state.", "Few compounds of Pa have been made, so a missing competing phase is likelier than usual.", "Where empty 5f levels set the gap, that in r²SCAN can be far narrower than a hybrid functional's, and we haven't tested it against measurement.", "With spin–orbit coupling a gap in r²SCAN is usually too narrow, so it needn't be nearer the real one than the gap without."], "structure": {"cell": {"a": 6.779, "b": 6.386, "c": 7.15, "beta": 92.11}, "sites": [["Zn", "4i", 0.4833, 0, 0.7799], ["Pa", "2a", 0, 0, 0], ["Np", "2c", 0, 0, 0.5], ["O", "4i", 0.2712, 0, 0.5155], ["O", "4i", 0.3016, 0, 0.0025], ["O", "8j", 0.0024, 0.2007, 0.263]], "relaxed_in": "r²SCAN", "starting_structure": "a calculated one from the Alexandria database"}, "values": {"filled_shells": {"Zn 3d": {"electrons_per_atom": 9.9, "centre_eV": -4.65, "lower_mark_eV": -5.4, "upper_mark_eV": -2.4}, "Pa 6d": {"electrons_per_atom": 1.5, "centre_eV": -3.31, "lower_mark_eV": -5.3, "upper_mark_eV": -1.5}, "Pa 5f": {"electrons_per_atom": 1.5, "centre_eV": -1.71, "lower_mark_eV": -3.9, "upper_mark_eV": -0.3}, "Np 6d": {"electrons_per_atom": 1.6, "centre_eV": -3.9, "lower_mark_eV": -5.3, "upper_mark_eV": -2.1}, "Np 5f": {"electrons_per_atom": 3.5, "centre_eV": -2.37, "lower_mark_eV": -4.0, "upper_mark_eV": -0.8}, "O 2p": {"electrons_per_atom": 4.6, "centre_eV": -2.56, "lower_mark_eV": -5.0, "upper_mark_eV": -0.7}}, "shares_within_0.3_eV_of_the_valence_band_top_percent": {"O 2p": 71, "Pa 5f": 11, "Zn 3d": 8, "Np 5f": 2, "Pa 6d": 1, "the rest": 8}, "shares_within_0.3_eV_of_the_conduction_band_bottom_percent": {"Np 5f": 96, "O 2p": 3}, "shares_of_the_highest_filled_state_percent": {"O 2p": 68, "Pa 5f": 16, "Np 5f": 4, "Zn 3d": 3, "the rest": 9}, "shares_of_the_lowest_empty_state_percent": {"Np 5f": 96, "O 2p": 3, "the rest": 1}}, "ground_state": {"method": "r²SCAN", "program": "our DFT code", "energy_above_hull_meV_per_atom": 62, "magnetic_order": "none"}, "run_times": {"this_property": ["Our DFT code, r²SCAN single point with density of states (12 atoms, 196 k-points, 1,152-point k-mesh for the density of states): 30 s on 16 vCPUs (Intel Xeon)."]}}